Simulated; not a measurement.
{"formula": "Ba2CaWO6", "space_group": "C2/m", "property": "electric field gradients and quadrupole couplings", "method": {"name": "r²SCAN", "program": "dft", "known_error": "In our tests on 74 crystals, 83 quadrupole couplings of various elements lay typically 10% from the measured ones, and within 25% four times in five, though small ones can be far off."}, "notes": ["The gradients are for atoms at rest. Vzz is the tensor's principal value of largest size. A coupling is the size of eQVzz/h, for the isotope's tabulated quadrupole moment Q (Stone, IAEA, INDC(NDS)-0833, 2021). A site's number counts its element's sites in the structure's order.", "Spin–orbit coupling is left out, which can move the gradients at and beside W. In our tests it moved some heavy elements' by next to nothing, and Bi's in Bi₂Se₃ by over half.", "We haven't compared a gradient at W with measurement, so the known error doesn't cover it.", "The remaining notes are on the crystal's structure and ground state.", "In a wide-gap oxide of Ti, V, Nb, Ta, Mo or W, the gap in r²SCAN is typically 0 to 15% below the measured edge of absorption, by our tests."], "caution": "Some of these results are doubtful; see the notes after them.", "structure": {"cell": {"a": 10.282, "b": 5.933, "c": 5.962, "beta": 125.35}, "sites": [["Ba", "4i", 0.2498, 0, 0.7487], ["Ca", "2a", 0, 0, 0], ["W", "2d", 0, 0.5, 0.5], ["O", "4i", 0.272, 0, 0.2342], ["O", "8j", 0.0195, 0.2708, 0.2922]], "relaxed_in": "r²SCAN", "starting_structure": "a calculated one from the Materials Project"}, "values": {"sites": {"Ba": {"Vzz_1e21_V_per_m2": -2.07, "asymmetry": 0.65, "isotope": "137Ba", "quadrupole_coupling_size_MHz": 11.8, "highest_NQR_line_MHz": 6.3}, "Ca": {"Vzz_1e21_V_per_m2": 0.24, "asymmetry": 0.92, "isotope": "43Ca", "quadrupole_coupling_size_MHz": 0.234, "highest_NQR_line_MHz": 0.046}, "W": {"Vzz_1e21_V_per_m2": 0.68, "asymmetry": 0.44}, "O1": {"Vzz_1e21_V_per_m2": -0.32, "asymmetry": 0.66, "Vzz_axis": "at 58° to its shortest bond (to W)", "isotope": "17O", "quadrupole_coupling_size_MHz": 0.198, "highest_NQR_line_MHz": 0.055}, "O2": {"Vzz_1e21_V_per_m2": -0.21, "asymmetry": 0.49, "Vzz_axis": "at 34° to its shortest bond (to W)", "isotope": "17O", "quadrupole_coupling_size_MHz": 0.132, "highest_NQR_line_MHz": 0.038}}}, "ground_state": {"method": "r²SCAN", "program": "dft", "energy_above_hull_meV_per_atom": 0, "magnetic_order": "none"}, "notes_on_the_results": {"notes": ["By Löwdin's projections, O1's p orbital along the axis of Vzz holds 1.66 electrons, and the two across it 1.65 each on average; O2's p orbital along the axis of Vzz holds 1.65 electrons, and the two across it 1.65 each on average. These counts move charge from anions to cations, so they compare only between sites with like neighbours, and to about 0.03 electron. In our tests an imbalance of under 0.2 electron followed the gradient poorly.", "Where the asymmetry is near 1, Vzz's sign and axis say little."]}, "run_times": {"this_property": ["r²SCAN single point with electric field gradients (10 atoms, 280 k-points): 8 s on 4 vCPUs (AMD EPYC).", "r²SCAN single point (10 atoms, 280 k-points): 12 s on 4 vCPUs (AMD EPYC).", "Together these used 80 vCPU-seconds."]}}